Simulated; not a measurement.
{"material": "amorphous SiO₂/largely crystalline HfO₂ with an oxide layer of 50% Ce and 50% Cs, at 3.6×10¹⁴ cations/cm²", "family": "thinner and thicker dipole layers between amorphous silica and largely crystalline hafnia", "design": {"dopant": "Ce", "codopant": "Cs", "share": 50, "cations": 4}, "added_cations_1e14_per_cm2": {"Ce": 1.81, "Cs": 1.81}, "method": "Learned potentials made this structure. NEP89 quenched the two films, and PET-MAD relaxed them, and then, with every mass set to 25 u, melted the middle of the stack at 5000 K, held it at 3200 K for 4.5 ps, cooled it to 1400 K in 9 ps and then to 100 K, and relaxed it. r²SCAN at 500 eV (PAW, Γ point, dipole correction) then relaxed it for up to 12 steps, towards 0.12 eV/Å. Atoms tagged 0 stayed where the potentials put them, and those tagged 2 moved as one body. The undoped stacks' and crystalline oxides' values were calculated beforehand in the DFT code, with the same PAW files. A threshold shift is the vacuum step of a blank, which is the same stack with a layer of HfO₂, less this stack's. The blank's layer has as many cations as this one. What HSE06 adds to the blank is taken from a blank with eight. No cell was tested for whether bonds still join the silica to the hafnia.", "check_against_measurements": "At this dose the method failed its check. With La, Al and Y, mean shifts from the blank were 0.165 V off, where predicting no shift gives 0.166, though the three came out in the measured order. From the stack with no layer, which wasn't the check's zero, they were 0.05 V off. The measured values were interpolated or scaled from other doses, and the other elements and quantities are unchecked at this one. No measured shift was compared for Ce. No measured shift was compared for Cs.", "limits": "There is no silicon channel, gate metal or fixed charge, and the layer was put at the interface by hand. The potentials have no explicit long-range electrostatics. PET-MAD's energies favour large dipoles more than r²SCAN's do, so it probably exaggerates differences between layers. The slab's free faces can set its gap. The melt's height is fixed by an assumed volume for each oxide, which the added thickness mostly repeats.", "note": "This is one small glass. Its step scatters from glass to glass by 0.6 to 1.2 V, depending on the layer, so only the mean of many is a prediction. A state's shares are as the DFT code divides it among the atoms, and another division would give other shares.", "zero_of_the_shifts": "The blank only adds HfO₂ to HfO₂, which should shift nothing, yet its vacuum step lies 0.21 ± 0.05 V from that of the stack with no layer, for an unknown cause. So the zero of these shifts is unsure by about that much, and those from the blank were mostly more negative than the measured ones.", "threshold_shift_of_all_cells_V": {"mean": -0.886, "standard_error": 0.075, "cells": 119, "mean_from_the_stack_with_no_layer": -0.658}, "r2SCAN": {"vacuum_step_hafnia_less_silica_eV": -1.543, "slab_gap_eV": 0.56, "highest_filled_state_shares": {"Si": 0.05, "O": 0.93, "Hf": 0.0, "Cs": 0.02, "Ce": 0.0}, "lowest_empty_state_shares": {"Si": 0.0, "O": 0.03, "Hf": 0.0, "Cs": 0.0, "Ce": 0.96}, "threshold_shift_V": -0.415, "largest_force_left_eV_per_angstrom": 0.079, "dopants": {"Ce": {"effective_coordination_number": 4.46, "oxygen_bond_angstrom": 2.224, "share_of_its_oxygens_on_Si": 0.2, "share_of_its_oxygens_on_Hf": 0.8}, "Cs": {"effective_coordination_number": 4.74, "oxygen_bond_angstrom": 3.041, "share_of_its_oxygens_on_Si": 0.73, "share_of_its_oxygens_on_Hf": 0.27}}, "Si_O_Si_bridges": 46, "oxygens_on_one_Si": 4, "O_O_bonds": 0}, "structure_from_the_learned_potentials": {"cell_angstrom": [10.5, 10.5, 28.0], "elements": "Si Si Si O Si O Si O O O O Si Si Si Si O O Si O Si Si O O Si O Si O O Si O O Si O Si O Si Si O Si Si Si O O O O O O O O Si O O O O Si O O O O O O O O O O O O O O O O O O Hf Hf O O O O O O O O O Hf O O O O O O O O Hf O O O Hf O Hf O O Hf O Hf Hf Hf O O O Hf O O Hf Hf O O Hf O O Hf Hf O O O Hf Hf O O Hf Hf O Hf O O O O Hf Hf O O Hf O O O Cs O O O Ce Ce Cs O", "tags": "101111000111011101011101101001101000010001110000010101001001000001010111211112112111222122212111221211221122222222112222112121111211212112121221111111111", "positions_angstrom": [[2.853, 6.091, 11.333], [4.583, 10.281, 6.058], [5.691, 5.66, 11.004], [8.929, 2.02, 12.207], [1.562, 8.724, 11.193], [8.391, 4.269, 10.013], [7.96, 3.932, 8.443], [3.571, 0.845, 5.3], [2.392, 4.998, 7.562], [6.606, 10.442, 17.16], [5.805, 6.598, 9.678], [8.642, 5.482, 11.09], [2.43, 1.911, 5.817], [3.117, 0.694, 11.206], [5.371, 2.53, 10.381], [4.081, 0.064, 17.454], [4.439, 0.126, 7.66], [9.771, 2.165, 13.579], [9.932, 1.533, 7.316], [0.732, 4.838, 12.982], [8.081, 1.04, 11.14], [4.402, 6.154, 11.913], [4.771, 2.489, 8.838], [1.258, 10.494, 13.238], [5.299, 4.1, 10.774], [3.667, 1.329, 8.462], [3.029, 6.32, 9.736], [2.744, 3.464, 5.388], [8.448, 7.494, 6.614], [2.979, 9.554, 11.126], [4.488, 1.551, 11.386], [3.612, 7.319, 6.345], [1.963, 4.836, 11.841], [7.721, 10.218, 5.876], [0.664, 5.128, 5.696], [2.115, 6.365, 8.393], [6.062, 6.389, 8.083], [9.792, 5.282, 12.225], [2.249, 4.91, 5.937], [8.604, 1.15, 8.17], [9.87, 1.815, 5.712], [6.559, 7.04, 17.144], [0.673, 8.51, 9.851], [9.017, 6.873, 10.324], [9.361, 3.34, 5.375], [0.924, 1.578, 5.247], [7.606, 2.42, 7.985], [9.434, 7.773, 7.892], [8.337, 8.736, 5.574], [10.127, 7.384, 9.276], [4.711, 6.505, 7.223], [6.859, 2.042, 10.624], [7.852, 10.403, 7.489], [7.619, 10.226, 11.816], [9.651, 4.77, 6.118], [9.295, 4.494, 7.691], [0.614, 6.167, 8.926], [6.132, 10.405, 5.531], [3.072, 6.178, 5.288], [0.553, 9.498, 12.181], [4.128, 8.732, 5.758], [7.008, 7.414, 7.308], [8.808, 6.131, 5.784], [6.715, 4.896, 8.073], [2.352, 7.602, 7.354], [0.046, 0.738, 13.983], [8.712, 0.802, 5.133], [2.696, 1.028, 9.698], [2.51, 1.845, 7.444], [8.952, 0.912, 9.724], [7.14, 5.72, 11.778], [0.419, 3.3, 13.382], [8.401, 1.749, 22.794], [2.786, 6.969, 18.782], [8.086, 0.024, 18.678], [1.455, 7.082, 17.012], [4.615, 5.571, 15.33], [8.37, 3.5, 20.839], [9.486, 8.745, 19.214], [4.894, 1.386, 15.435], [0.716, 8.735, 22.867], [4.197, 8.684, 19.182], [7.013, 5.211, 18.855], [9.711, 3.701, 17.189], [4.525, 5.237, 21.324], [8.404, 8.741, 22.803], [8.368, 10.488, 20.847], [9.55, 5.371, 19.174], [5.645, 3.49, 21.027], [3.155, 1.742, 22.806], [8.374, 6.999, 20.838], [9.386, 7.078, 17.175], [0.4, 6.993, 21.038], [2.956, 3.403, 18.783], [9.022, 2.34, 14.978], [6.7, 3.513, 17.036], [3.156, 8.732, 22.794], [7.114, 6.99, 22.42], [9.437, 1.713, 19.101], [9.781, 5.245, 21.325], [1.73, 5.078, 18.575], [2.144, 1.114, 12.424], [7.109, 3.495, 22.42], [3.122, 6.971, 20.846], [7.976, 7.025, 18.718], [2.66, 0.032, 18.821], [9.781, 8.74, 21.337], [3.115, 10.494, 20.849], [3.116, 3.481, 20.84], [3.154, 5.228, 22.8], [9.781, 1.743, 21.332], [0.714, 1.743, 22.862], [0.711, 5.243, 22.858], [7.112, 10.492, 22.428], [5.417, 8.751, 17.498], [9.409, 10.238, 17.082], [0.393, 3.493, 21.041], [1.866, 10.488, 22.437], [5.965, 8.738, 22.851], [0.394, 10.49, 21.054], [8.164, 3.431, 18.632], [3.314, 0.229, 15.572], [5.96, 5.241, 22.849], [4.165, 3.503, 17.243], [8.401, 5.249, 22.791], [0.082, 5.451, 17.477], [5.497, 1.787, 17.367], [6.974, 1.776, 18.856], [1.965, 1.795, 15.676], [1.864, 6.984, 22.431], [0.212, 8.711, 17.602], [1.636, 8.702, 19.087], [4.524, 1.742, 21.33], [1.714, 1.825, 18.546], [5.962, 1.748, 22.853], [4.255, 1.77, 19.222], [6.95, 8.758, 18.988], [4.532, 8.736, 21.327], [5.451, 5.222, 17.404], [5.64, 10.492, 21.043], [4.397, 8.816, 15.57], [1.865, 3.489, 22.428], [5.646, 6.987, 21.029], [4.258, 5.252, 19.185], [2.224, 9.653, 14.203], [7.732, 9.154, 14.296], [4.057, 6.95, 17.306], [1.584, 10.116, 16.98], [1.259, 5.708, 14.253], [3.198, 6.94, 15.125], [0.159, 1.611, 16.564], [6.334, 3.37, 13.901], [2.022, 7.353, 11.919]]}, "structure_after_r2SCAN": {"cell_angstrom": [10.5, 10.5, 28.0], "elements": "Si Si Si O Si O Si O O O O Si Si Si Si O O Si O Si Si O O Si O Si O O Si O O Si O Si O Si Si O Si Si Si O O O O O O O O Si O O O O Si O O O O O O O O O O O O O O O O O O Hf Hf O O O O O O O O O Hf O O O O O O O O Hf O O O Hf O Hf O O Hf O Hf Hf Hf O O O Hf O O Hf Hf O O Hf O O Hf Hf O O O Hf Hf O O Hf Hf O Hf O O O O Hf Hf O O Hf O O O Cs O O O Ce Ce Cs O", "tags": "101111000111011101011101101001101000010001110000010101001001000001010111211112112111222122212111221211221122222222112222112121111211212112121221111111111", "positions_angstrom": [[2.846, 6.148, 11.355], [4.583, 10.281, 6.058], [5.664, 5.699, 10.992], [8.808, 2.307, 12.1], [1.539, 8.762, 11.171], [8.362, 4.291, 10.006], [7.96, 3.932, 8.443], [3.571, 0.845, 5.3], [2.392, 4.998, 7.562], [5.826, 10.742, 17.31], [5.794, 6.631, 9.669], [8.597, 5.519, 11.054], [2.43, 1.911, 5.817], [3.021, 0.765, 11.23], [5.297, 2.574, 10.394], [3.3, 0.367, 17.59], [4.439, 0.126, 7.66], [9.608, 2.351, 13.499], [9.932, 1.533, 7.316], [0.656, 4.919, 12.937], [8.038, 1.164, 11.151], [4.397, 6.215, 11.909], [4.771, 2.489, 8.838], [0.944, 10.584, 13.124], [5.24, 4.147, 10.77], [3.667, 1.329, 8.462], [3.007, 6.342, 9.754], [2.744, 3.464, 5.388], [8.448, 7.494, 6.614], [2.941, 9.621, 11.203], [4.369, 1.661, 11.436], [3.612, 7.319, 6.345], [1.956, 4.9, 11.887], [7.721, 10.218, 5.876], [0.664, 5.128, 5.696], [2.115, 6.365, 8.393], [6.062, 6.389, 8.083], [9.757, 5.343, 12.166], [2.249, 4.91, 5.937], [8.604, 1.15, 8.17], [9.87, 1.815, 5.712], [5.747, 7.347, 17.318], [0.729, 8.485, 9.795], [8.993, 6.905, 10.291], [9.361, 3.34, 5.375], [0.924, 1.578, 5.247], [7.606, 2.42, 7.985], [9.434, 7.773, 7.892], [8.337, 8.736, 5.574], [10.138, 7.376, 9.26], [4.711, 6.505, 7.223], [6.764, 2.048, 10.592], [7.852, 10.403, 7.489], [7.64, 10.397, 11.947], [9.651, 4.77, 6.118], [9.295, 4.494, 7.691], [0.61, 6.145, 8.922], [6.132, 10.405, 5.531], [3.072, 6.178, 5.288], [0.421, 9.516, 12.049], [4.128, 8.732, 5.758], [7.008, 7.414, 7.308], [8.808, 6.131, 5.784], [6.715, 4.896, 8.073], [2.352, 7.602, 7.354], [-0.29, 0.847, 13.778], [8.712, 0.802, 5.133], [2.68, 1.028, 9.688], [2.51, 1.845, 7.444], [8.909, 0.946, 9.741], [7.109, 5.748, 11.765], [0.347, 3.4, 13.382], [7.513, 2.045, 22.93], [1.947, 7.238, 18.895], [7.278, 0.322, 18.812], [0.608, 7.341, 17.146], [4.051, 5.876, 15.47], [7.483, 3.796, 20.976], [8.636, 9.042, 19.336], [4.16, 1.668, 15.563], [-0.172, 9.031, 23.004], [3.324, 8.98, 19.298], [6.177, 5.495, 18.987], [8.88, 3.981, 17.292], [3.637, 5.533, 21.46], [7.516, 9.037, 22.94], [7.48, 10.784, 20.984], [8.69, 5.649, 19.32], [4.757, 3.786, 21.164], [2.267, 2.038, 22.942], [7.486, 7.295, 20.974], [8.548, 7.363, 17.324], [-0.487, 7.289, 21.174], [2.134, 3.686, 18.921], [8.787, 2.584, 14.866], [5.917, 3.786, 17.155], [2.269, 9.028, 22.93], [6.227, 7.286, 22.556], [8.599, 2.014, 19.24], [8.893, 5.541, 21.461], [0.884, 5.336, 18.714], [1.951, 1.162, 12.38], [6.222, 3.791, 22.556], [2.234, 7.267, 20.982], [7.137, 7.331, 18.861], [1.847, 0.291, 18.936], [8.893, 9.036, 21.473], [2.228, 10.79, 20.985], [2.228, 3.777, 20.976], [2.267, 5.524, 22.936], [8.894, 2.039, 21.468], [-0.174, 2.039, 22.998], [-0.176, 5.539, 22.994], [6.224, 10.788, 22.564], [4.63, 9.058, 17.666], [8.637, 10.561, 17.215], [-0.495, 3.789, 21.178], [0.978, 10.784, 22.574], [5.078, 9.034, 22.988], [-0.494, 10.786, 21.19], [7.332, 3.717, 18.77], [2.592, 0.508, 15.692], [5.072, 5.537, 22.985], [3.361, 3.799, 17.389], [7.514, 5.545, 22.927], [-0.771, 5.724, 17.655], [4.69, 2.088, 17.516], [6.134, 2.073, 19.011], [1.251, 2.047, 15.796], [0.976, 7.28, 22.567], [-0.61, 8.989, 17.728], [0.78, 8.983, 19.217], [3.636, 2.038, 21.466], [0.898, 2.099, 18.632], [5.074, 2.044, 22.989], [3.406, 2.059, 19.359], [6.111, 9.068, 19.161], [3.645, 9.032, 21.463], [4.653, 5.509, 17.532], [4.752, 10.788, 21.18], [3.762, 9.1, 15.735], [0.977, 3.785, 22.565], [4.759, 7.283, 21.165], [3.396, 5.55, 19.318], [1.767, 9.793, 14.256], [6.87, 9.439, 14.327], [3.231, 7.213, 17.417], [0.821, 10.345, 17.071], [1.057, 5.887, 14.179], [2.593, 7.234, 15.211], [-0.568, 1.894, 16.701], [5.874, 3.56, 14.041], [2.017, 7.418, 11.942]]}, "run_times": ["melt and quench of 2 cells with the learned potential PET-MAD, 64 runs (153 atoms): 3,071 to 5,132 s each on 4 vCPUs (AMD EPYC, Intel Xeon).", "r²SCAN relaxation, 125 runs (153 atoms): 310 to 4,930 s each on 16 vCPUs (AMD EPYC, Intel Xeon).", "HSE06 single point, 4 runs (153 atoms): 398 to 984 s each on 16 vCPUs (AMD EPYC, Intel Xeon).", "r²SCAN relaxation, with no result as it passed its time limit: 21,604 s on 16 vCPUs (AMD EPYC)."]}